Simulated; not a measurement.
{"fragment": "NH2", "formula": "H2N", "face": "Al₃Ti(110)", "about": "Part of a network of reactions for the thermal atomic layer deposition of Al3Ti on itself. The slab was cut from the crystal at rev-vdW-DF2's lattice (a = 3.833, c = 8.610 Å), and is 8.1 Å thick, with its lowest 57% of atoms held and Al outermost. In rev-vdW-DF2 it had the lowest surface energy of 23 endings of 9 low-index faces that aren't polar, each in its smallest cell, at chemical potentials midway between those of the film's equilibria with its two neighbouring solids. In rev-vdW-DF2's tests of this slab with Cl, CO and an adatom, a finer k-mesh than the energies' moved an energy of adsorption by up to 0.03 eV (1.9%), a wider cell (where the site was the same) by 0.007 eV (0.5%), and more held layers by 0.07 eV (4.5%), where the percentages are of those energies' mean size.", "method": "Plane-wave PAW DFT. rev-vdW-DF2 made the structures and vibrations, from starts that learned potentials proposed, and r²SCAN+rVV10, optB88-vdW and RPBE are single points on those structures. optB88-vdW is close kin to rev-vdW-DF2, so their agreement shows little, and RPBE has no dispersion, so it binds large fragments too weakly. A star marks what is adsorbed. Each fragment is alone in its cell on a clean face, where a film that grows is crowded and rough. Energies are electronic, with no zero-point energy unless they say so. The slab is Al66Ti18, with its lowest 48 atoms held, in a cell of 1.40 nm² by 25 Å, with a dipole correction. Its k-mesh is 2×2 shifted for structures and 3×3 shifted for energies, which are extrapolated from a Gaussian smearing of 0.2 eV. Each energy had a search for lower electronic states. rev-vdW-DF2's also tested for a magnet, and the other methods have spin only where it found one. Free molecules and solids were relaxed in rev-vdW-DF2 too, in cells and meshes of their own, and each method has one cutoff for them and the slab. Atoms count as bonded within 1.22 times the sum of their covalent radii plus 0.1 Å, and hollows of different stacking aren't told apart. Wavenumbers are with the slab held still, so by the reduced mass the stretch of a bond to one of its atoms is too low, by up to about half where that atom is much the lighter.", "search": "The learned potential PET-MAD relaxed 32 starts, which were made by docking it at random sites. It then tried 16 changes to the lowest. Another learned potential relaxed 96 more starts. DFT relaxed 2 of the proposed structures.", "known_errors": ["Against 9 binding energies of H, O and small molecules on Ru, Rh and Ir, derived from measurements, the mean absolute error was 0.33 eV (29% of the mean size) in rev-vdW-DF2, 0.49 (43%) in r²SCAN+rVV10, 0.33 (29%) in optB88-vdW and 0.29 (25%) in RPBE. In rev-vdW-DF2, all of them were too strong. RPBE's error is mostly that of NH₃ and two alkanes, which it binds too weakly or not at all. In rev-vdW-DF2, 7 differences between them of over 0.2 eV (0.61 on average) were 25% off, and 100% had the right sign. So rev-vdW-DF2 missed our pass mark (0.2 eV and 25%, with differences under 50% off and 85% right in sign). Trends between faces are barely tested. No measured case had a halogen, a precursor or a large ligand, or was on Mo or a compound.", "A random 75 early fragments were searched again, about three times as hard and from another seed. In rev-vdW-DF2 that found a state over 0.1 eV lower (3% of a mean formation energy) in 6 of them, by at most 0.8 eV. The larger ones among them had had about 50 to 65 starts on PET-MAD, where later ones have 112."], "formation_energy_eV": {"reaction": "NH3(g) → NH2* + 0.5 H2(g)", "rev-vdW-DF2": -1.06, "r²SCAN+rVV10": -1.14, "optB88-vdW": -1.12, "RPBE": -0.69, "range": "0.45 eV, 45% of their mean size (0.08 eV without RPBE)", "signs": "agree"}, "in_rev-vdW-DF2": {"bonded": "N to 2 Al", "bonds_to_the_slab_Å": {"N1–Al(s)": [1.98, 1.98]}, "own_bonds_Å": {"N1–H2": 1.03, "N1–H3": 1.03}, "bader_charge_e": -0.89, "bader_charges_e": {"N1": -1.62, "H2": 0.36, "H3": 0.36}, "work_function_eV": {"clean": 4.3, "with_it": 3.96}, "largest_move_of_a_slab_atom_Å": 0.1, "wavenumbers_cm-1": "125 342 432 563 774 785 1494 3309 3395", "poses_and_their_eV_above_it_on_the_structures_mesh": [["N to 2 Al", 0.0], ["N to 1 Al", 0.74]], "structure_Å": "N1 0.00 0.00 1.44; H2 0.00 0.80 2.09; H3 0.00 -0.86 2.00; Al(s) 1.42 0.04 0.05; Al(s) -1.42 0.04 0.05"}, "run_times": ["a search for a fragment's poses with the learned potential PET-MAD (87 atoms): 89 s on 16 vCPUs (AMD EPYC).", "relaxations with a learned potential, and not DFT (87 atoms): 6 s on one shared H100.", "rev-vdW-DF2 relaxation of a slab, 3 runs (84 to 87 atoms): 22 to 122 s each on 16 vCPUs (AMD EPYC, Intel Xeon).", "rev-vdW-DF2 single point on a slab, with a search for lower electronic states, 3 runs (84 to 87 atoms): 16 to 228 s each on 16 vCPUs (AMD EPYC).", "r²SCAN+rVV10 single point on a slab, with a search for lower electronic states, 2 runs (84 to 87 atoms): 87 to 112 s each on 16 vCPUs (AMD EPYC).", "optB88-vdW single point on a slab, with a search for lower electronic states, 2 runs (84 to 87 atoms): 23 to 35 s each on 16 vCPUs (AMD EPYC).", "RPBE single point on a slab, with a search for lower electronic states, 2 runs (84 to 87 atoms): 21 to 78 s each on 16 vCPUs (AMD EPYC, Intel Xeon).", "rev-vdW-DF2 force constants of an adsorbate by finite differences in the DFT code (87 atoms): 574 s on 16 vCPUs (Intel Xeon)."]}